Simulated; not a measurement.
{"formula": "Cs4Au2HBr", "space_group": "P2/m", "property": "Bader charges", "method": {"name": "r²SCAN+rVV10, with Bader's analysis of the density", "program": "our DFT code", "known_error": "In our tests on over 100 crystals, our DFT code's and VASP's mean charges of an element differed by 0.01 e in the median, and by about 0.3 e at most, in perchlorates, where our DFT code's match a calculation with all the electrons."}, "notes": ["A Bader charge is not an oxidation state: in a salt it's usually smaller, and in an alloy it also counts how the atoms share the space.", "Our own script averages the atoms' charges, and gives any maximum of the density on a bond between two like atoms of a non-metal or metalloid to those atoms.", "The values leave out spin–orbit coupling.", "The remaining notes are on the crystal's structure and ground state.", "In our tests on compounds of Rh, Ir, Pd, Pt or Au with oxygen or a halogen, the gap in r²SCAN+rVV10 was typically 30 to 50% narrower than HSE06's, which may itself be too wide."], "structure": {"cell": {"a": 8.559, "b": 4.926, "c": 8.663, "beta": 109.06}, "sites": [["Cs", "2m", 0.2298, 0, 0.731], ["Cs", "2n", 0.2368, 0.5, 0.26], ["Au", "1a", 0, 0, 0], ["Au", "1e", 0.5, 0.5, 0], ["H", "1f", 0, 0.5, 0.5], ["Br", "1g", 0.5, 0, 0.5]], "relaxed_in": "r²SCAN+rVV10", "starting_structure": "a calculated one from the Alexandria database"}, "values": {"mean_charges_e": {"Cs": 0.79, "Au": -0.78, "H": -0.77, "Br": -0.82}, "mean_basin_volumes_Å3": {"Cs": 41.5, "Au": 50.7, "H": 25.9, "Br": 45.9}}, "ground_state": {"method": "r²SCAN+rVV10", "program": "our DFT code", "energy_above_hull_meV_per_atom": 87, "magnetic_order": "none"}, "run_times": {"this_property": ["Our DFT code, r²SCAN+rVV10 single point with Bader charges (8 atoms, 120 k-points): 31 s on 4 vCPUs (Intel Xeon)."]}}